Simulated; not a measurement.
{"material": "amorphous SiO₂/largely crystalline HfO₂ with an oxide layer of 50% Lu and 50% Nb", "family": "dipole layers between amorphous silica and largely crystalline hafnia", "design": {"dopant": "Nb", "codopant": "Lu", "share": 50}, "added_cations_1e14_per_cm2": {"Lu": 3.63, "Nb": 3.63}, "method": "Learned potentials made this structure. NEP89 quenched the two films, and PET-MAD relaxed them, and then, with every mass set to 25 u, melted the middle of the stack at 5000 K, held it at 3200 K for 4.5 ps, cooled it to 1400 K in 9 ps and then to 100 K, and relaxed it. r²SCAN at 500 eV (PAW, Γ point, dipole correction) then relaxed it for up to 12 steps, towards 0.12 eV/Å. Atoms tagged 0 stayed where the potentials put them, and those tagged 2 moved as one body. The undoped stacks' and crystalline oxides' values were calculated beforehand in the DFT code, with the same PAW files. A threshold shift is the vacuum step of a blank, which is the same stack with a layer of HfO₂, less this stack's.", "check_against_measurements": "This method missed its check: for six elements, differences between mean shifts were 0.32 V off, where 0.25 was allowed and predicting no change gives 0.44. That supports a large change's direction, and not its size. The other quantities are unchecked. No measured shift was compared for Lu. No measured shift was compared for Nb.", "limits": "There is no silicon channel, gate metal or fixed charge, and the layer was put at the interface by hand. The potentials have no explicit long-range electrostatics. PET-MAD's energies favour large dipoles more than r²SCAN's do, so it probably exaggerates differences between layers. The slab's free faces can set its gap. The melt's height is fixed by an assumed volume for each oxide, which the added thickness mostly repeats.", "note": "This is one small glass. Its step scatters from glass to glass by 0.6 to 1.2 V, depending on the layer, so only the mean of many is a prediction. A state's shares are as the DFT code divides it among the atoms, and another division would give other shares.", "zero_of_the_shifts": "The blank only adds HfO₂ to HfO₂, which should shift nothing, yet its vacuum step lies 0.26 ± 0.05 V from that of the stack with no layer, for an unknown cause. So the zero of these shifts is unsure by about that much, and those from the blank were mostly more negative than the measured ones.", "threshold_shift_of_all_cells_V": {"mean": 0.104, "standard_error": 0.074, "cells": 128, "mean_from_the_stack_with_no_layer": 0.369}, "r2SCAN": {"vacuum_step_hafnia_less_silica_eV": -1.528, "slab_gap_eV": 3.706, "highest_filled_state_shares": {"O": 0.93, "Si": 0.0, "Hf": 0.03, "Lu": 0.03, "Nb": 0.01}, "lowest_empty_state_shares": {"O": 0.32, "Si": 0.0, "Hf": 0.04, "Lu": 0.02, "Nb": 0.62}, "threshold_shift_V": 0.78, "largest_force_left_eV_per_angstrom": 0.118, "dopants": {"Lu": {"effective_coordination_number": 5.49, "oxygen_bond_angstrom": 2.228, "share_of_its_oxygens_on_Si": 0.44, "share_of_its_oxygens_on_Hf": 0.28}, "Nb": {"effective_coordination_number": 4.58, "oxygen_bond_angstrom": 1.91, "share_of_its_oxygens_on_Si": 0.11, "share_of_its_oxygens_on_Hf": 0.56}}, "Si_O_Si_bridges": 43, "oxygens_on_one_Si": 10, "O_O_bonds": 0}, "structure_from_the_learned_potentials": {"cell_angstrom": [10.5, 10.5, 29.0], "elements": "O Si Si O Si Si O O O O O O O O Si Si O Si O O Si O Si O O O O O O O O O Si Si Si Si O Si O O O O O O O O O Si Si Si O O Si O Si Si Si O O Si O Si O O O O O O O O Si O O O O Hf O Hf Hf O O Hf O O Hf O O O O O O O O O Hf O O O O Hf Hf O Hf Hf Hf O O Hf O Hf O O Hf Hf Hf O Hf O Hf Hf O Hf O O O O O O O O O O O O Hf O O Hf O O Hf Hf O O Lu O Nb O Nb O O Nb Lu O O Lu O O O Lu O O O O O O Nb O", "tags": "001111010100100111101010100001111000001110011111100001000101111000001001212112212111211222221112121212211222212222211212111111122121111222211212111111111111111111111111", "positions_angstrom": [[3.792, 8.636, 7.518], [7.759, 6.128, 5.785], [9.733, 1.164, 9.307], [1.658, 6.547, 17.448], [10.374, 8.784, 8.73], [1.538, 10.155, 10.567], [2.529, 9.743, 5.589], [3.993, 5.412, 9.706], [0.84, 8.974, 7.392], [9.608, 7.373, 8.825], [9.82, 1.981, 7.921], [0.315, 0.647, 5.901], [0.877, 8.805, 10.018], [5.934, 2.507, 5.495], [5.158, 8.145, 8.259], [1.829, 0.765, 13.27], [9.278, 6.78, 18.564], [3.188, 1.178, 8.933], [2.712, 4.667, 15.166], [5.305, 6.587, 7.877], [2.791, 3.165, 11.359], [7.894, 6.068, 7.396], [3.335, 5.437, 11.201], [7.062, 10.428, 5.449], [6.54, 3.116, 9.505], [6.581, 5.103, 5.337], [7.075, 1.338, 7.647], [5.059, 8.904, 5.212], [7.426, 7.683, 5.376], [5.148, 8.201, 9.836], [3.269, 6.811, 12.005], [6.14, 0.651, 10.161], [7.918, 3.534, 10.317], [0.003, 4.905, 5.924], [1.467, 10.311, 6.674], [2.9, 5.617, 5.718], [6.392, 8.9, 7.517], [5.436, 4.038, 5.802], [1.908, 4.539, 11.126], [5.243, 9.36, 12.04], [8.8, 2.116, 10.23], [0.161, 3.307, 5.771], [8.515, 2.015, 5.598], [6.134, 6.705, 11.893], [4.084, 4.079, 11.89], [0.589, 0.94, 10.227], [2.992, 2.481, 9.89], [6.547, 10.367, 11.51], [6.098, 1.666, 8.898], [7.073, 1.446, 6.028], [10.377, 5.223, 7.523], [4.625, 1.343, 8.226], [3.629, 8.592, 5.882], [8.666, 4.829, 9.572], [6.535, 8.962, 5.878], [9.963, 1.967, 6.301], [4.356, 5.309, 8.142], [2.358, 2.065, 12.46], [9.2, 5.596, 5.203], [4.724, 7.819, 19.026], [3.015, 10.416, 9.957], [6.025, 8.09, 11.184], [9.392, 10.1, 8.889], [1.372, 5.433, 5.25], [4.016, 4.548, 5.131], [2.956, 5.472, 7.344], [5.168, 4.098, 7.418], [2.117, 0.875, 7.747], [7.375, 9.011, 11.049], [3.246, 7.139, 5.31], [9.157, 5.873, 8.376], [2.877, 0.099, 14.294], [4.324, 7.51, 23.869], [2.354, 7.826, 14.981], [0.826, 10.324, 23.824], [6.164, 0.575, 19.883], [4.218, 1.215, 19.906], [0.826, 3.704, 22.334], [4.326, 8.956, 22.347], [7.739, 9.321, 20.15], [6.078, 5.119, 21.852], [2.565, 5.175, 19.758], [4.396, 2.352, 16.335], [10.404, 5.999, 15.394], [4.325, 3.704, 22.336], [4.8, 4.597, 17.419], [2.423, 3.856, 18.192], [6.077, 10.369, 21.862], [0.825, 5.07, 23.809], [7.823, 10.324, 23.823], [7.828, 5.071, 23.809], [2.576, 5.118, 21.853], [7.501, 3.822, 17.158], [7.114, 0.738, 12.668], [2.531, 0.011, 19.666], [7.823, 2.266, 23.865], [4.928, 8.693, 14.822], [7.823, 7.511, 23.868], [6.089, 2.617, 18.792], [6.074, 6.366, 23.439], [7.782, 8.134, 18.398], [4.323, 2.264, 23.867], [0.826, 8.958, 22.349], [0.793, 2.664, 18.291], [7.682, 1.829, 17.612], [2.576, 2.589, 22.052], [9.576, 7.843, 22.058], [7.825, 8.957, 22.348], [9.574, 10.37, 21.867], [6.392, 4.829, 18.713], [6.074, 7.843, 22.056], [2.574, 10.37, 21.865], [9.574, 6.365, 23.439], [9.574, 1.122, 23.448], [2.575, 6.366, 23.439], [0.808, 9.212, 20.279], [9.733, 5.142, 19.706], [0.825, 2.266, 23.864], [9.586, 0.135, 19.759], [6.074, 1.119, 23.446], [9.596, 9.214, 18.325], [0.666, 7.925, 18.701], [7.388, 8.701, 16.543], [2.291, 9.082, 18.238], [0.87, 6.434, 20.018], [0.797, 3.848, 20.181], [4.512, 9.166, 19.988], [9.574, 2.591, 22.054], [4.329, 10.322, 23.821], [4.764, 8.153, 17.408], [4.326, 5.07, 23.809], [7.093, 6.255, 17.291], [7.874, 4.424, 20.022], [9.664, 1.318, 17.83], [8.573, 5.298, 16.105], [9.576, 5.118, 21.852], [6.073, 2.59, 22.053], [7.824, 3.705, 22.335], [2.576, 7.844, 22.057], [4.259, 4.036, 20.074], [4.072, 2.634, 18.363], [2.575, 1.121, 23.447], [8.306, 4.256, 14.514], [0.825, 7.51, 23.868], [2.977, 9.69, 16.298], [3.579, 6.78, 19.407], [10.321, 1.031, 15.725], [0.773, 10.048, 16.146], [1.69, 6.211, 15.672], [2.603, 1.173, 17.945], [6.539, 0.183, 17.989], [4.499, 4.069, 15.571], [6.673, 5.324, 13.361], [7.612, 3.801, 11.891], [6.155, 7.067, 19.35], [7.521, 2.403, 13.767], [0.835, 1.218, 19.813], [5.195, 5.884, 15.074], [1.774, 9.984, 12.178], [3.501, 8.586, 13.18], [5.702, 3.455, 14.219], [8.358, 1.435, 15.599], [8.043, 1.439, 19.78], [7.554, 6.721, 14.813], [10.001, 4.218, 17.922], [0.337, 1.057, 13.835], [6.071, 7.597, 15.792], [0.817, 2.46, 16.203]]}, "structure_after_r2SCAN": {"cell_angstrom": [10.5, 10.5, 29.0], "elements": "O Si Si O Si Si O O O O O O O O Si Si O Si O O Si O Si O O O O O O O O O Si Si Si Si O Si O O O O O O O O O Si Si Si O O Si O Si Si Si O O Si O Si O O O O O O O O Si O O O O Hf O Hf Hf O O Hf O O Hf O O O O O O O O O Hf O O O O Hf Hf O Hf Hf Hf O O Hf O Hf O O Hf Hf Hf O Hf O Hf Hf O Hf O O O O O O O O O O O O Hf O O Hf O O Hf Hf O O Lu O Nb O Nb O O Nb Lu O O Lu O O O Lu O O O O O O Nb O", "tags": "001111010100100111101010100001111000001110011111100001000101111000001001212112212111211222221112121212211222212222211212111111122121111222211212111111111111111111111111", "positions_angstrom": [[3.792, 8.636, 7.518], [7.759, 6.128, 5.785], [9.767, 1.14, 9.296], [1.986, 6.508, 17.372], [10.382, 8.77, 8.724], [1.576, 10.114, 10.538], [2.529, 9.743, 5.589], [4.015, 5.399, 9.704], [0.84, 8.974, 7.392], [9.601, 7.37, 8.829], [9.82, 1.981, 7.921], [0.315, 0.647, 5.901], [0.903, 8.77, 9.998], [5.934, 2.507, 5.495], [5.158, 8.145, 8.259], [1.926, 0.712, 13.202], [9.555, 6.791, 18.285], [3.188, 1.177, 8.922], [2.964, 4.681, 15.033], [5.305, 6.587, 7.877], [2.824, 3.147, 11.327], [7.894, 6.068, 7.396], [3.407, 5.398, 11.213], [7.062, 10.428, 5.449], [6.572, 3.122, 9.501], [6.581, 5.103, 5.337], [7.075, 1.338, 7.647], [5.059, 8.904, 5.212], [7.426, 7.683, 5.376], [5.187, 8.217, 9.836], [3.411, 6.767, 12.021], [6.159, 0.676, 10.163], [7.974, 3.517, 10.275], [0.003, 4.905, 5.924], [1.467, 10.311, 6.674], [2.9, 5.617, 5.718], [6.392, 8.9, 7.517], [5.436, 4.038, 5.802], [1.957, 4.541, 11.166], [5.418, 9.361, 12.022], [8.837, 2.094, 10.214], [0.161, 3.307, 5.771], [8.515, 2.015, 5.598], [6.343, 6.721, 11.791], [4.149, 4.014, 11.839], [0.616, 0.897, 10.22], [2.96, 2.491, 9.844], [6.683, 10.388, 11.466], [6.101, 1.676, 8.893], [7.073, 1.446, 6.028], [10.377, 5.223, 7.523], [4.625, 1.343, 8.226], [3.629, 8.592, 5.882], [8.698, 4.818, 9.551], [6.535, 8.962, 5.878], [9.963, 1.967, 6.301], [4.356, 5.309, 8.142], [2.413, 2.023, 12.398], [9.2, 5.596, 5.203], [4.976, 7.918, 18.897], [3.049, 10.403, 9.932], [6.168, 8.114, 11.111], [9.409, 10.088, 8.872], [1.372, 5.433, 5.25], [4.016, 4.548, 5.131], [2.956, 5.472, 7.344], [5.168, 4.098, 7.418], [2.117, 0.875, 7.747], [7.496, 9.053, 10.924], [3.246, 7.139, 5.31], [9.157, 5.873, 8.376], [3.039, 0.094, 14.184], [4.589, 7.618, 23.682], [2.58, 7.84, 14.925], [1.091, 10.433, 23.637], [6.382, 0.698, 19.724], [4.427, 1.337, 19.767], [1.091, 3.813, 22.147], [4.591, 9.064, 22.16], [8.013, 9.388, 19.976], [6.343, 5.228, 21.666], [2.808, 5.285, 19.552], [4.72, 2.387, 16.183], [10.655, 6.032, 15.353], [4.59, 3.812, 22.149], [5.043, 4.64, 17.252], [2.68, 3.886, 18.046], [6.343, 10.478, 21.676], [1.09, 5.178, 23.622], [8.088, 10.432, 23.636], [8.093, 5.179, 23.622], [2.841, 5.226, 21.666], [7.691, 3.909, 17.074], [7.314, 0.738, 12.606], [2.781, 0.091, 19.495], [8.088, 2.374, 23.678], [5.135, 8.713, 14.727], [8.088, 7.619, 23.681], [6.32, 2.692, 18.709], [6.34, 6.474, 23.252], [8.042, 8.163, 18.248], [4.588, 2.372, 23.68], [1.091, 9.066, 22.162], [1.049, 2.706, 18.108], [7.913, 1.93, 17.495], [2.841, 2.698, 21.865], [9.841, 7.952, 21.87], [8.09, 9.065, 22.161], [9.839, 10.478, 21.68], [6.532, 4.905, 18.68], [6.34, 7.951, 21.869], [2.84, 10.479, 21.678], [9.84, 6.473, 23.252], [9.839, 1.231, 23.261], [2.84, 6.474, 23.252], [1.057, 9.29, 20.091], [9.984, 5.206, 19.512], [1.09, 2.374, 23.677], [9.824, 0.19, 19.579], [6.34, 1.227, 23.259], [9.843, 9.243, 18.166], [0.935, 7.99, 18.517], [7.633, 8.784, 16.425], [2.572, 9.12, 18.101], [1.097, 6.523, 19.855], [1.051, 3.94, 19.993], [4.777, 9.286, 19.826], [9.839, 2.699, 21.867], [4.594, 10.43, 23.634], [5.018, 8.229, 17.281], [4.591, 5.178, 23.622], [7.276, 6.341, 17.181], [8.131, 4.518, 19.861], [9.901, 1.34, 17.705], [8.814, 5.342, 16.059], [9.841, 5.226, 21.665], [6.338, 2.699, 21.866], [8.089, 3.814, 22.148], [2.841, 7.952, 21.87], [4.581, 4.224, 19.848], [4.329, 2.693, 18.166], [2.84, 1.229, 23.26], [8.576, 4.299, 14.459], [1.09, 7.619, 23.681], [3.298, 9.712, 16.179], [3.82, 6.91, 19.316], [10.521, 0.968, 15.674], [1.032, 10.022, 16.079], [1.944, 6.204, 15.576], [2.878, 1.21, 17.759], [6.736, 0.306, 17.832], [4.774, 4.113, 15.404], [6.977, 5.384, 13.278], [7.766, 3.808, 11.851], [6.389, 7.154, 19.248], [7.802, 2.425, 13.685], [1.091, 1.292, 19.639], [5.472, 5.921, 14.95], [1.849, 9.919, 12.138], [3.651, 8.579, 13.119], [5.983, 3.504, 14.073], [8.562, 1.454, 15.525], [8.294, 1.514, 19.626], [7.833, 6.803, 14.71], [10.226, 4.229, 17.741], [0.432, 0.984, 13.762], [6.346, 7.644, 15.672], [1.054, 2.41, 16.047]]}, "run_times": ["melt and quench of 2 cells with the learned potential PET-MAD, 64 runs (168 atoms): 2,389 to 7,216 s each on 4 vCPUs (AMD EPYC, Intel Xeon).", "r²SCAN relaxation, 128 runs (168 atoms): 129 to 948 s each on 16 vCPUs (AMD EPYC, Intel Xeon).", "HSE06 single point, 4 runs (168 atoms): 418 to 875 s each on 16 vCPUs (AMD EPYC, Intel Xeon)."]}